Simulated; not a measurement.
{"formula": "MnZn4", "space_group": "C2/m", "property": "Bader charges", "method": {"name": "r²SCAN, with Bader's analysis of the density", "program": "our DFT code", "known_error": "In our tests on over 100 crystals, our DFT code's and VASP's mean charges of an element differed by 0.01 e in the median, and by about 0.3 e at most, in perchlorates, where our DFT code's match a calculation with all the electrons."}, "notes": ["Sites are numbered by element in the order of the structure's list, and are given only where an element's atoms differ by 0.05 e or more.", "A Bader charge is not an oxidation state: in a salt it's usually smaller, and in an alloy it also counts how the atoms share the space.", "Our own script averages the atoms' charges, and gives any maximum of the density on a bond between two like atoms of a non-metal or metalloid to those atoms.", "Electrons between the atoms, as in an electride, count as an atom's unless the density has a maximum there.", "The remaining notes are on the crystal's structure and ground state.", "r²SCAN can give a metal moments that are too large, or that the real one lacks, and can choose the wrong order."], "caution": "The crystal's structure or ground state is in some doubt; see the notes after the results.", "structure": {"cell": {"a": 8.1, "b": 3.941, "c": 5.862, "beta": 131.09}, "sites": [["Mn", "2a", 0, 0, 0], ["Zn", "4i", 0.2017, 0, 0.6094], ["Zn", "4i", 0.4088, 0, 0.2068]], "relaxed_in": "r²SCAN", "starting_structure": "a calculated one from the Alexandria database"}, "values": {"mean_charges_e": {"Mn": 0.43, "Zn": -0.11}, "charges_of_unlike_sites_e": {"Zn1": -0.08, "Zn2": -0.13}, "mean_basin_volumes_Å3": {"Mn": 13.2, "Zn": 14.3}}, "ground_state": {"method": "r²SCAN", "program": "our DFT code", "energy_above_hull_meV_per_atom": 42, "magnetic_order": "antiferromagnetic"}, "notes_on_the_results": {"notes": ["The remaining notes are on the crystal's structure and ground state.", "The crystal's relaxation began in space group I4/m with 5 atoms in the primitive cell, and didn't keep that symmetry."]}, "run_times": {"this_property": ["Our DFT code, r²SCAN single point with Bader charges (10 atoms, 648 k-points, spin-polarised): 25 s on 16 vCPUs (AMD EPYC)."]}}